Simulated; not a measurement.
{"formula": "Mg3HgSe4", "space_group": "Pmn2_1", "property": "refractive index and optical absorption", "method": {"name": "r²SCAN+rVV10 by independent particles, moved to HSE06's gap, without excitons, local fields, phonons or spin–orbit coupling", "program": "dft", "known_error": "In our tests on 54 crystals with direct gaps over 1.2 eV, it missed the refractive index measured below the gap by 3% on average, while Abbe numbers were about a quarter too high, and absorption near the edge was often only half the measured."}, "notes": ["The onsets share the error of HSE06's gap. In our tests on 150 semiconductors to which it gave 1 to 4 eV, HSE06 missed the measured gap by 0.3 eV on average, and was up to about 1 eV too narrow in ionic ones.", "The remaining notes are on the crystal's structure and ground state.", "The gap in r²SCAN+rVV10 is typically 20 to 30% too narrow, by our tests."], "caution": "Some of these results are doubtful; see the notes after them.", "structure": {"cell": {"a": 8.466, "b": 7.33, "c": 6.896}, "sites": [["Mg", "2a", 0, 0.1674, 0], ["Mg", "4b", 0.2496, 0.3337, 0.4996], ["Hg", "2a", 0, 0.833, 0.5028], ["Se", "2a", 0, 0.1767, 0.372], ["Se", "2a", 0, 0.8342, 0.8905], ["Se", "4b", 0.2425, 0.3378, 0.8718]], "relaxed_in": "r²SCAN+rVV10", "starting_structure": "a calculated one from the Alexandria database"}, "values": {"refractive_index_at_long_wavelengths": 2.28, "electronic_permittivity": 5.21, "refractive_index_at_589_nm": 2.45, "refractive_index_at_589_nm_by_polarisation": {"along a": 2.47, "along b": 2.43, "along c": 2.46}, "birefringence_at_long_wavelengths": 0.02, "birefringence_at_589_nm": 0.036, "abbe_number": null, "onset_of_direct_absorption_at_1_per_μm_eV": 2.61, "onset_above_band_gap_eV": 0.04, "onset_of_direct_absorption_at_10_per_μm_eV": 3.4, "direct_absorption_at_589_nm_per_μm": 0, "efficiency_of_an_ideal_solar_cell_0.5_μm_thick_by_direct_absorption_percent": 10.3}, "ground_state": {"method": "r²SCAN+rVV10", "program": "dft", "energy_above_hull_meV_per_atom": 30, "magnetic_order": "none"}, "notes_on_the_results": {"notes": ["Every transition is moved up by 0.47 eV, which makes the least direct gap 2.57 eV, as in HSE06. That is also its band gap.", "The transition across r²SCAN+rVV10's least direct gap, at Γ, is allowed: its Kane energy 2|p|²/m is 3.15 eV, as a mean over polarisations (9.4 along a, 0.00 along b and 0.00 along c). Another strong transition lies only 0.04 eV higher, and isn't counted.", "The polarisations' onsets lie close together: their spread, from where one reaches 1 per μm to where all do, is 0.05 eV.", "Up to 10 eV, the mean ε₂, smoothed, has peaks of 7.6 at 4.2 eV, 8.4 at 6.3 eV and 7.6 at 8.2 eV.", "The mean index rises by 0.2114 from 656 to 486 nm, for an Abbe number of 6.9, which doesn't count, since the crystal absorbs at or near those wavelengths.", "Sunlight (AM1.5G) offers 5.4 mA/cm² above the band gap of 2.57 eV, of which a film 500 nm thick on a mirror, with no reflection at its front, absorbs 4.9. With only the radiative loss of a perfect absorber with that gap, a film's efficiency would be 10.3%.", "Spin–orbit coupling, which is left out, narrows the least direct gap by 0.12 eV, and may move the onsets by as much."]}, "run_times": {"this_property": ["HSE06 single point with band energies (16 atoms, 36 k-points, bands at 1 k-point): 59 s on 16 vCPUs (AMD EPYC).", "r²SCAN+rVV10 single point with independent-particle optics, 2 runs (16 atoms, 48 k-points): 60 s (1 k-point for the optics, 29 empty bands) and 15 min (77 empty bands) on 4 vCPUs (AMD EPYC).", "Together these used 79 vCPU-minutes."]}}